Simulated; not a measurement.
{"formula": "LaAu4Zn6", "space_group": "P-6m2", "property": "plasma frequency and Fermi velocity", "method": {"name": "r²SCAN", "program": "The DFT code and BoltzTraP2 26.3.1", "known_error": "In our tests on 28 metals, its plasma frequencies missed the measured ones by 13% in the median and were mostly too high, most of all in the magnets Fe and FeSn, at 1.7 and 2.6 times the measured."}, "notes": ["BoltzTraP2 interpolated the bands from 592 irreducible k-points. The sums over the Fermi surface are at 300 K, without spin–orbit coupling. The plasma frequency is Drude's, unscreened. All electrons are taken to have one mean free path λ, which isn't calculated. Correlations that make electrons heavier are left out."], "structure": {"cell": {"a": 7.326, "c": 4.256}, "sites": [["La", "1a", 0, 0, 0], ["Au", "1c", "1/3", "2/3", 0], ["Au", "3k", 0.8021, 0.1979, 0.5], ["Zn", "3j", 0.5391, 0.4609, 0], ["Zn", "3k", 0.208, 0.792, 0.5]], "relaxed_in": "r²SCAN", "starting_structure": "a calculated one from the Alexandria database"}, "values": {"plasma_frequency_eV": 5.26, "rms_fermi_velocity_1e5_m_per_s": 6.77, "resistivity_times_mean_free_path_1e-16_ohm_m2": 12.8, "lowest_plasma_frequency_eV": 4.37, "highest_plasma_frequency_eV": 6.69, "resistivity_times_mean_free_path_along_best_axis_1e-16_ohm_m2": 8.57, "resistivity_times_mean_free_path_along_worst_axis_1e-16_ohm_m2": 17.1}, "ground_state": {"method": "r²SCAN", "program": "dft", "energy_above_hull_meV_per_atom": 10, "magnetic_order": "none"}, "notes_on_the_results": {"notes": ["The plasma frequency is 4.37 eV in the ab plane and 6.69 along c, with a root mean square of 5.26. On their own k-mesh, these sums have 0.42 states per eV and atom at the Fermi level.", "The resistivity times λ is 17.1 × 10⁻¹⁶ Ω m² in the ab plane and 8.57 along c, with a harmonic mean of 12.8."]}, "run_times": {"this_property": ["r²SCAN single point with band energies (11 atoms, 243 k-points, bands at 48 k-points): 30 s on 4 vCPUs (AMD EPYC).", "r²SCAN single point with band energies, 6 runs (11 atoms, 243 k-points): from 12 s (bands at 252 k-points) to 38 s (bands at 320 k-points) on 16 vCPUs (AMD EPYC), summing to 2.6 min.", "BoltzTraP2, band interpolation and Boltzmann transport, 4 runs (11 atoms, 7 bands): from 10 s (108 irreducible k-points) to 17 s (592 irreducible k-points) on 4 vCPUs (AMD EPYC), summing to 49 s.", "Together these used 47 vCPU-minutes."]}}